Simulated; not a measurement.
{"formula": "ErPtSb", "space_group": "F-43m", "property": "surface energy and band edges", "of": {"face": "(1 0 0)", "termination": "half a plane of Pt, with ErSb at 1.63 Å beneath it as cut"}, "method": {"name": "r²SCAN on a slab, with HSE06 for the band edges that are marked so", "program": "our DFT code", "known_error": "In our tests on ten faces, ionisation energies were on average 0.4 eV off in HSE06 and 0.8 in r²SCAN, and up to 1.1 and 1.7 too low (MgO), and seven faces' affinities 0.3 and 0.4 eV off on average, and up to 0.9 and 1.2; the surface energy is untested."}, "notes": ["The band edges given are the crystal's own.", "The surface stress is rough: in our test on one face of a metal, it went from 0.8 to 1.9 N/m with the mesh and the thickness.", "The cut leaves half of one plane on each side, and a face that ends in a whole plane can have very different values.", "The cut breaks 9.4 Er–Pt (2.83 Å), 9.4 Er–Sb (3.26 Å) and 9.4 Pt–Sb (2.83 Å) bonds per nm², for the two new faces together.", "The band edges leave out the 4f levels of Er, which may really lie in the gap and set the ionisation energy or the affinity.", "The slab is bare and stoichiometric. A learned potential (PET-OMat) chose its cut and starting positions, from which r²SCAN relaxed it, with its middle held. A reconstruction may have been missed.", "The remaining notes are on the crystal's structure and ground state.", "Er is calculated as trivalent, with its 4f electrons held in the core, so their moment and levels are left out. Its PAW file is pslibrary's, regenerated with an added f projector that was set by agreement with VASP.", "The ground state's band edges weren't searched for again with spin–orbit coupling, so its gap with that may be too wide. The ground state's two gaps alone don't show whether spin–orbit coupling has inverted the bands.", "With spin–orbit coupling a gap in r²SCAN is usually too narrow, unless the bands are inverted, so it needn't be nearer the real one than the gap without.", "The ground state's values with spin–orbit coupling are our DFT code's without it, plus the changes that VASP finds in r²SCAN, since our DFT code can't add it with our PAW files that hold 4f electrons in the core."], "caution": "Some of these results are doubtful; see the notes after them.", "structure": {"cell": {"a": 6.53}, "sites": [["Er", "4a", 0, 0, 0], ["Pt", "4c", 0.25, 0.25, 0.25], ["Sb", "4b", 0.5, 0.5, 0.5]], "relaxed_in": "r²SCAN", "starting_structure": "a calculated one from the Materials Project", "slab": {"atoms": 42, "thickness_A": 22.9, "surface_cell": {"a": 6.53, "b": 6.53, "gamma": 90.0}}}, "values": {"surface_energy_J_per_m2": 1.26, "ionisation_energy_eV": 3.92, "electron_affinity_eV": 3.58, "ionisation_energy_hse06_eV": 3.93, "electron_affinity_hse06_eV": 3.26, "work_function_eV": 3.78, "gap_at_face_eV": 0.0, "tensile_surface_stress_averaged_over_directions_N_per_m": 0.3, "outer_atoms_move_out_from_slab_middle_A": {"Pt": -0.54}}, "ground_state": {"method": "r²SCAN", "program": "our DFT code", "energy_above_hull_meV_per_atom": 0, "magnetic_order_without_4f_moments": "none"}, "notes_on_the_results": {"notes": ["The face has states of its own at the Fermi level. Moments or a larger reconstruction could open a gap and lower the energy.", "HSE06 was run on a mesh that is coarse for a slab with no gap, so its band edges are less sure.", "The values leave out spin–orbit coupling, which takes the crystal's gap from 0.34 to 0.11 eV, and can move both band edges. If it inverts the bands, the real face may have states that cross the gap.", "Another cut of this face gives 1.35 J/m², as the mean of its two sides.", "The remaining notes are on the crystal's structure and ground state.", "Without spin–orbit coupling, a narrow gap in r²SCAN of a compound of Sb, Te, Hg or Tl can be too wide as well as too narrow."]}, "run_times": {"this_property": ["The learned potential PET-OMat, first guess at the structure, which DFT may not use (3 atoms): 10 s on 4 vCPUs (AMD EPYC).", "The learned potential PET-OMat, screening and relaxations of candidate slabs, 4 runs (at most 128 atoms): from 21 s (1 face) to 1.8 min (8 faces) on 16 vCPUs (AMD EPYC), summing to 3.2 min.", "Our DFT code, r²SCAN relaxation in a fixed cell, 14 runs (cell with vacuum): from 16 s (15 atoms, 25 k-points, 5 steps) to 4.6 min (66 atoms, 20 k-points, 6 steps) on 16 vCPUs (AMD EPYC), summing to 17 min.", "Our DFT code, r²SCAN single point, 17 runs: from 22 s (18 atoms, 144 k-points, cell with vacuum) to 6.6 min (66 atoms, 42 k-points, cell with vacuum) on 16 vCPUs (AMD EPYC), summing to 31 min.", "Our DFT code, r²SCAN single point, 16 runs: from 10 s (3 atoms, 441 k-points) to 98 s (21 atoms, 49 k-points, cell with vacuum) on 4 vCPUs (AMD EPYC), summing to 14 min.", "Our DFT code, r²SCAN single point with band energies, 4 runs (cell with vacuum): from 31 s (21 atoms, 49 k-points, bands at 28 k-points) to 6.4 min (66 atoms, 42 k-points, bands at 17 k-points) on 16 vCPUs (AMD EPYC), summing to 10 min.", "Our DFT code, r²SCAN single point with band energies, 2 runs (3 atoms, bands at 1 k-point): 5 s (7×7×7 k-mesh) and 6 s (6×6×6 k-mesh) on 4 vCPUs (AMD EPYC).", "Our DFT code, HSE06 single point, 5 runs: from 8 s (3 atoms, 6×6×6 k-mesh) to 91 min (30 atoms, 16 k-points, cell with vacuum) on 16 vCPUs (AMD EPYC), summing to 2.6 h.", "Our DFT code, HSE06 single point (48 atoms, 9 k-points, cell with vacuum): 56 min on 32 vCPUs (AMD EPYC).", "Together these used 89 vCPU-hours.", "These runs were for 6 cuts of its faces together."]}}